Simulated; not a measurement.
{"formula": "TaNbVW", "space_group": "F-43m", "property": "optical response and colour of a metal", "method": {"name": "r²SCAN", "program": "dft", "known_error": "In our tests on 21 metals, its reflectance near 633 nm missed the measured one by 4 percentage points in the median, but by 19 to 28 in copper, TiN and AuAl₂, and in an earlier test by 38 in VN."}, "notes": ["The spectrum is that of independent particles, without local fields or spin–orbit coupling. The free electrons' damping isn't calculated, but taken as 0.1 eV. The transitions between bands are smeared by 0.1 eV, and their lifetimes, which would smooth peaks and dips, are left out.", "A reflectance is a flat surface's at normal incidence, and the colour is that of its mirror reflection in daylight. They and ε are means over polarisations. The film is free-standing and has that mean ε, and the sunlight is AM1.5G. The sphere is far smaller than the wavelength, and a value for a range is a mean over photon energy.", "These are the figures of the magnetic order that is given, and can change much with that order. The plasma energy and colour can be far off if the moments are false. Its magnetic order, with its orbitals, has less symmetry than the structure, and so adds to any difference between polarisations. Domains, or warmth, would average that part out.", "The lowest plasmon is taken as the first energy at which ε₁ rises through zero with an ε₂ under 2, or under 5 if that zero is sharp. The strongest peak of energy loss can lie far higher. Over 8 eV ε₁ often grazes zero, so the plasmon can be many eV wide, and another zero could have counted. Its energy hasn't been tested against measurement.", "The remaining notes are on the crystal's structure and ground state.", "r²SCAN can give a metal moments that are too large, or that the real one lacks, and can choose the wrong order."], "caution": "The crystal's structure or ground state is in some doubt; see the notes after the results.", "structure": {"cell": {"a": 6.427}, "sites": [["Ta", "4a", 0, 0, 0], ["Nb", "4b", 0.5, 0.5, 0.5], ["V", "4c", 0.25, 0.25, 0.25], ["W", "4d", 0.75, 0.75, 0.75]], "relaxed_in": "r²SCAN", "starting_structure": "a calculated one from the Alexandria database"}, "values": {"unscreened_plasma_energy_of_free_electrons_eV": 5.03, "lowest_plasmon_eV": 14.93, "interband_onset_eV": null, "reflectance_percent": {"450 nm": 51, "550 nm": 52, "633 nm": 52, "650 nm": 52}, "permittivity_at_633_nm": {"ε1": 2.3, "ε2": 21}, "interband_ε2": {"0.5 eV": 77, "0.75 eV": 50, "1 eV": 64, "1.25 eV": 37, "1.5 eV": 23, "2 eV": 21, "3 eV": 20, "5 eV": 15}, "colour_CIELAB": {"L*": 78, "a*": 0, "b*": 1, "C*": 1}, "sunlight_absorbed_by_an_opaque_piece_percent": 37, "daylight_through_a_10_nm_film_percent": 21, "width_of_hyperbolic_range_eV": null, "absorption_of_a_small_sphere_in_water_um2_per_um3": {"400 to 700 nm": 12, "700 to 1350 nm": 4.6}, "mean_interband_ε2_from_800_to_2500_nm": 48}, "ground_state": {"method": "r²SCAN", "program": "dft", "energy_above_hull_meV_per_atom": 77, "magnetic_order": "antiferromagnetic"}, "notes_on_the_results": {"notes": ["The free electrons' plasma energy is 5.03 eV (5.2 at 55° from b, 5.0 at 37° from b and 5.0 at 39° from c). The mean ε₁ first rises through zero at 1.84 eV, but with an ε₂ of 19 that is too damped to count as a plasmon. The lowest zero that is sharp, or has little loss, is the plasmon at 14.93 eV.", "The mean ε₂ of the transitions between bands is already over 1 at 0.3 eV, the lowest energy that is looked at, so no onset is given. A clear window, in which it stays under 1 just above the plasmon, is looked for only where the plasmon lies under 5 eV.", "The absorption of a small sphere of it in water has no strong, clear peak between 0.5 and 5 eV, but rises to 35 μm² per μm³ by 5 eV. The sphere's plasmon needs ε₁ near −3.5 and a small ε₂.", "From 0.77 eV to 0.98 eV, ε₁ is negative for one polarisation and positive for another, and that is the widest of several such stretches. But to count as hyperbolic it has to be larger in size than ε₂ in both, and no such range is 0.05 eV wide. Within that stretch it comes nearest at 0.88 eV, where ε is −19 + 59i at 35° from c and 12 + 68i at 55° from c.", "The order of its spins splits polarisations that the structure makes alike, so its contrast between polarisations and any hyperbolic range may owe something to that order, and aren't given as values.", "The remaining notes are on the crystal's structure and ground state.", "In its magnetic order, a distortion strains the crystal by up to 0.3%, which is averaged out in the structure that is given."]}, "run_times": {"this_property": ["r²SCAN single point with independent-particle optics (8 atoms, 864 k-points, 135 bands, k·p interpolation between the k-points, spin-polarised): 97 s on 16 vCPUs (Intel Xeon)."]}}